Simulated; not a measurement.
{"formula": "Ag5Au2Al", "space_group": "Pbam", "property": "Bader charges", "method": {"name": "r²SCAN, with Bader's analysis of the density", "program": "our DFT code", "known_error": "In our tests on over 100 crystals, our DFT code's and VASP's mean charges of an element differed by 0.01 e in the median, and by about 0.3 e at most, in perchlorates, where our DFT code's match a calculation with all the electrons."}, "notes": ["Sites are numbered by element in the order of the structure's list, and are given only where an element's atoms differ by 0.05 e or more.", "A Bader charge is not an oxidation state: in a salt it's usually smaller, and in an alloy it also counts how the atoms share the space.", "Our own script averages the atoms' charges, and gives any maximum of the density on a bond between two like atoms of a non-metal or metalloid to those atoms.", "Electrons between the atoms, as in an electride, count as an atom's unless the density has a maximum there.", "The values leave out spin–orbit coupling."], "structure": {"cell": {"a": 5.823, "b": 11.634, "c": 4.017}, "sites": [["Ag", "2a", 0, 0, 0], ["Ag", "4g", 0.0335, 0.2533, 0], ["Ag", "4h", 0.2192, 0.8694, 0.5], ["Au", "4h", 0.2143, 0.6136, 0.5], ["Al", "2c", 0, 0.5, 0]], "relaxed_in": "r²SCAN", "starting_structure": "a calculated one from the Alexandria database"}, "values": {"mean_charges_e": {"Ag": 0.02, "Au": -0.79, "Al": 1.48}, "charges_of_unlike_sites_e": {"Ag1": -0.02, "Ag2": 0.03, "Ag3": 0.04}, "mean_basin_volumes_Å3": {"Ag": 16.7, "Au": 21.6, "Al": 9.4}}, "ground_state": {"method": "r²SCAN", "program": "our DFT code", "energy_above_hull_meV_per_atom": 32, "magnetic_order": "none"}, "run_times": {"this_property": ["Our DFT code, r²SCAN single point with Bader charges (16 atoms, 324 k-points): 27 s on 16 vCPUs (Intel Xeon)."]}}